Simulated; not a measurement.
{"formula": "AgAuIn2O4", "space_group": "P-6m2", "property": "point defect", "of": {"defect": "In on Ag's site"}, "method": {"name": "r²SCAN supercell at one k-point, searched from several starting structures in PBEsol, corrected for its size, and set against HSE06's band edges", "program": "VASP 6.6.1, with our DFT code for the band edges and the permittivity, and pydefect 0.10.1 for the correction", "known_error": "This sort of defect wasn't checked systematically, but donors' levels deeper than 0.1 eV were 0.4 eV from measured ones on average, and anion vacancies' 0.6 eV; formation energies were 0.5 eV off for Schottky and Frenkel pairs, nearly all in halides, and a like calculation of neutral oxygen vacancies was 0.8 eV off; those tests had no host whose gap r²SCAN closes."}, "notes": ["Only the nearest neighbours are listed, so longer bonds may be left out.", "The remaining notes are on the crystal's structure and ground state.", "r²SCAN puts Cu's and Ag's filled d levels too high, so such a compound's gap is typically 0.8 to 1.5 eV too narrow, and can close."], "caution": "Some of these results are doubtful; see the notes after them.", "values": {"host_band_gap_eV": 0.73, "stable_charges": [0], "further_charges_may_be_stable": true, "transition_levels": [], "formation_energy_with_fermi_level_at_valence_band_top_eV": {"0": 3.41}, "formation_energy_with_fermi_level_in_mid_gap_eV": 3.41, "growth_for_these_energies": {"chemical_potentials_from_elements_at_0_K_eV": {"In": -4.1, "Ag": -0.17}, "in_equilibrium_with": ["the phases into which the crystal would decompose, in its place", "solid AgAu₃ from the Materials Project", "solid In₂O₃ from the Materials Project", "solid AgAuO₂ from the Materials Project", "solid AgInO₂ from the Materials Project"]}}, "structure": {"cell": {"a": 3.301, "c": 12.506}, "sites": [["Ag", "1a", 0, 0, 0], ["Au", "1d", "1/3", "2/3", 0.5], ["In", "2i", "2/3", "1/3", 0.2519], ["O", "2g", 0, 0, 0.1667], ["O", "2h", "1/3", "2/3", 0.336]], "relaxed_in": "r²SCAN", "starting_structure": "a calculated one from the Open Quantum Materials Database"}, "ground_state": {"method": "r²SCAN", "program": "our DFT code", "energy_above_hull_meV_per_atom": 19, "magnetic_order": "none"}, "notes_on_the_results": {"notes": ["Charges from +2 to 0 were calculated, in a supercell of 72 atoms whose images lie 9.9 Å apart. There, at one mean-value k-point, away from Γ, VASP relaxed seven defect structures with PBEsol, and then, with r²SCAN, the best at each charge that the defect held. A relaxation stops, often at its first step in the second functional, once it is predicted to gain under 4 meV more in the first or 8 meV in the second, and that gain is counted. One that runs out of steps may have up to 50 meV left. The size correction (after Kumagai and Oba) uses a static permittivity of 7.4 to 8.8 by axis, from our DFT code's perturbation theory with r²SCAN. That functional gives this crystal next to no gap, so the permittivity is a rough one, from a coarse k-mesh that avoids the points of high symmetry, and with the response to a field in HSE06.", "Aligned by the mean electrostatic potential, HSE06's valence-band top lies 0.47 eV below r²SCAN's, and its conduction-band bottom 0.23 eV above r²SCAN's, whose gap is 0.03 eV with the supercell's settings. Since its bands meet or nearly do, r²SCAN's edges needn't be the same states as HSE06's, so whatever rests on them is rough. Spin–orbit coupling is left out, and may narrow that gap by up to a few tenths of an eV. Unless it is said below, a deep level stays put while those edges move, so its depth changes by that edge's shift.", "The defect is neutral at every Fermi level, with no level in the gap.", "At a charge of 0, it has 2 O at 2.20 Å, where Ag had 2 O at 2.08 Å, and lies 0.7 Å off the site.", "By these energies the crystal can't form from O₂ at 1000 K and 1 bar (−1.10 eV for O), so, of the growths that its competing phases allow, the one that needs the least of that gas is taken, whether or not it is the best. These energies put the crystal 19 meV per atom above its competing phases of other formulas, which is within the functional's error, so it is taken as level with them, which narrows the chemical potentials' range or fixes them.", "No run was made at a negative charge, since the search stops where PBEsol shows no level of the defect's own for more electrons, so such a state isn't ruled out.", "The remaining notes are on the crystal's structure and ground state.", "Spin–orbit coupling takes the ground state's density of states at the Fermi level from 0.02 to 0.11 per eV per atom."]}, "run_times": {"this_property": ["Our DFT code, r²SCAN single point (8 atoms, 98 k-points): 6 s on 4 vCPUs (AMD EPYC).", "Our DFT code, HSE06 single point with band energies (8 atoms, 192 k-points, bands at 4 k-points): 58 s on 16 vCPUs (AMD EPYC).", "Our DFT code, HSE06 single point (8 atoms, 192 k-points): 23 s on 16 vCPUs (AMD EPYC).", "Our DFT code, r²SCAN single point with band energies (8 atoms, 243 k-points, bands at 4 k-points): 11 s on 4 vCPUs (AMD EPYC).", "Our DFT code, r²SCAN DFPT permittivity and Born charges with their ground state (8 atoms, 98 k-points): 4.7 min on 4 vCPUs (AMD EPYC).", "Our DFT code, HSE06 DFPT permittivity and Born charges with their ground state (8 atoms, 98 k-points): 16 min on 16 vCPUs (AMD EPYC).", "Our DFT code, r²SCAN DFPT Γ-point phonons with their ground state (8 atoms, 98 k-points): 22 min on 4 vCPUs (AMD EPYC).", "pydefect, finite-size charge corrections, 4 runs: 2 to 4 s each on 4 vCPUs (AMD EPYC), summing to 11 s.", "Its runs, timed or not, include those on the perfect crystal, and any on an element, but not those behind its hull of competing phases."]}}